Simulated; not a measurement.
{"formula": "La2Ni4AlP3", "space_group": "P-4m2", "property": "band gap", "method": {"name": "HSE06, without phonons or spin–orbit coupling", "program": "dft", "known_error": "In our tests HSE06 closed several narrow gaps, of up to 0.3 eV, and an optical one of 0.75 eV. A zero can also be false where the real crystal has a lower symmetry."}, "values": {"band_gap_eV": 0.0}, "structure": {"cell": {"a": 4.021, "c": 9.665}, "sites": [["La", "2g", 0, 0.5, 0.2418], ["Ni", "1a", 0, 0, 0], ["Ni", "1b", 0.5, 0.5, 0], ["Ni", "2g", 0, 0.5, 0.6295], ["Al", "1c", 0.5, 0.5, 0.5], ["P", "1d", 0, 0, 0.5], ["P", "2g", 0, 0.5, 0.8745]], "relaxed_in": "r²SCAN", "starting_structure": "a calculated one from the Alexandria database"}, "ground_state": {"method": "r²SCAN", "program": "dft", "energy_above_hull_meV_per_atom": 101, "band_gap_eV": 0.0, "magnetic_order": "none"}, "run_times": {"this_property": ["HSE06 single point with band energies (10 atoms, 147 k-points, bands at 9 k-points): 38 s on 16 vCPUs (AMD EPYC)."]}}